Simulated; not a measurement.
{"formula": "CaNi2As2", "space_group": "I4/mmm", "property": "Bader charges", "method": {"name": "r²SCAN, with Bader's analysis of the density", "program": "our DFT code", "known_error": "In our tests on over 100 crystals, our DFT code's and VASP's mean charges of an element differed by 0.01 e in the median, and by about 0.3 e at most, in perchlorates, where our DFT code's match a calculation with all the electrons."}, "notes": ["A Bader charge is not an oxidation state: in a salt it's usually smaller, and in an alloy it also counts how the atoms share the space.", "Our own script averages the atoms' charges, and gives any maximum of the density on a bond between two like atoms of a non-metal or metalloid to those atoms.", "Electrons between the atoms, as in an electride, count as an atom's unless the density has a maximum there."], "values": {"mean_charges_e": {"Ca": 1.41, "Ni": -0.05, "As": -0.65}, "mean_basin_volumes_Å3": {"Ca": 13.2, "Ni": 13.4, "As": 20.9}}, "structure": {"cell": {"a": 4.055, "c": 9.935}, "sites": [["Ca", "2a", 0, 0, 0], ["Ni", "4d", 0, 0.5, 0.25], ["As", "4e", 0, 0, 0.3678]], "relaxed_in": "r²SCAN", "starting_structure": "a calculated one from the Alexandria database"}, "ground_state": {"method": "r²SCAN", "program": "our DFT code", "energy_above_hull_meV_per_atom": 0, "magnetic_order": "none"}, "notes_on_the_results": {"notes": ["The remaining notes are on the crystal's structure and ground state.", "The crystal's relaxation began in space group C2/m with 5 atoms in the primitive cell, and ended within 0.03 Å of the higher symmetry of space group I4/mmm."]}, "run_times": {"this_property": ["Our DFT code, r²SCAN single point with Bader charges (5 atoms, 1,125 k-points): 32 s on 4 vCPUs (AMD EPYC)."]}}